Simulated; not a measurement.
{"formula": "AlF3", "space_group": "Cmcm", "property": "point defect", "of": {"defect": "Be on Al's site", "site": ["Al", "4a", 0, 0, 0]}, "method": {"name": "DD-RSH-CAM supercell at one k-point, with the atoms held where r²SCAN left them after a search in PBEsol, and corrected for its size", "program": "VASP 6.6.1, with our DFT code for the band gap and the permittivities, and pydefect 0.10.1 for the correction", "known_error": "Four deep acceptors' levels were 0.4 to 1.2 eV deeper than measured."}, "notes": ["Only the nearest neighbours are listed, so longer bonds may be left out.", "In our tests on seven alkali halides, DD-RSH-CAM's gap was within 0.45 eV of the measured one in five, and 0.8 and 1.3 eV too wide in the two fluorides. So this gap may be too wide, and levels may lie nearer one edge or both than is given.", "The remaining notes are on the crystal's structure and ground state.", "A real form can lie above another if it is made at high pressure or temperature. DFT can also misrank two forms, as r²SCAN puts rutile above anatase, and hcp Co above bcc.", "The gap of a halide in r²SCAN is typically 25 to 35% too narrow, by our tests."], "caution": "Some of these results are doubtful; see the notes after them.", "values": {"host_band_gap_eV": 15.64, "stable_charges": [0, -1], "further_charges_may_be_stable": true, "transition_levels": [{"charges": "0/-1", "above_valence_band_eV": 5.85, "below_conduction_band_eV": 9.79}]}, "structure": {"cell": {"a": 6.927, "b": 11.936, "c": 7.083}, "sites": [["Al", "4a", 0, 0, 0], ["Al", "8d", 0.25, 0.25, 0], ["F", "4c", 0, 0.0274, 0.25], ["F", "8f", 0, 0.2861, 0.0355], ["F", "8g", 0.2223, 0.7269, 0.25], ["F", "16h", 0.1841, 0.1051, 0.5313]], "relaxed_in": "r²SCAN", "starting_structure": "a measured one from the Crystallography Open Database"}, "ground_state": {"method": "r²SCAN", "program": "our DFT code", "energy_above_hull_meV_per_atom": 8, "magnetic_order": "none"}, "notes_on_the_results": {"notes": ["Charges from +1 to −1 were calculated, in a supercell of 72 atoms whose images lie 9.9 Å apart. There, at one mean-value k-point, away from Γ, VASP relaxed eight defect structures with PBEsol, and then, with r²SCAN, the best at each charge that the defect held. A relaxation stops, often at its first step in the second functional, once it is predicted to gain under 4 meV more in the first or 8 meV in the second, and that gain is counted. One that runs out of steps may have up to 50 meV left. The size correction (after Kumagai and Oba) uses a static permittivity of 4.1 to 4.3 by axis. Of two sites it is on the one that is lowest at a charge of −1, by 0.04 eV in PBEsol. Its other charges were started only there, and on another site its levels may differ.", "VASP then ran DD-RSH-CAM on three of the defect's structures and on the perfect cell, with the atoms held. Those are the states that were stable in r²SCAN or might become so, and the hybrid hasn't tested any other charge. The valence-band top is the perfect cell's highest level, moved by r²SCAN's step from its k-point to the true top, and the gap of 15.6 eV is DD-RSH-CAM's by our DFT code. DD-RSH-CAM's share of exact exchange falls from 100% at short range to 56% at long range, which is the inverse of the crystal's electronic permittivity, and is half way between at 0.3 Å.", "As the Fermi level rises through the gap, the defect's charge goes from 0 to −1. (0/−1) lies 5.85 eV above the valence-band top and 9.79 eV below the conduction-band bottom. No positive state was found to be stable in the gap (but no starting structure put a second hole into the first one's distortion).", "Counting from the valence-band top, the study from r²SCAN's energies, in HSE06's gap of 10.3 eV, has (0/−1) at 3.81 eV. That puts (0/−1) 6.45 eV below HSE06's conduction-band bottom. That study's energy at a charge of 0 isn't plain r²SCAN's, whose self-interaction tends to spread a carrier. The trapped hole's energy is taken from its orbital, as calculated in the same structure without that carrier.", "At a charge of −1, it has 6 F at 1.74 to 1.78 Å, where Al had 6 F at 1.80 Å. At a charge of 0, with one unpaired electron and 96% of the atoms' spin on one F, it has 5 F at 1.54 to 1.75 Å, where Al had 6 F at 1.80 Å (of which 1 F is now 2.30 Å away), and lies 0.4 Å off the site.", "At a charge of 0, DD-RSH-CAM leaves a force of 0.8 eV/Å, net of any in the perfect cell, on an atom, so that state might gain up to some tenths of an eV by relaxing. With self-interaction taken out, the study in r²SCAN traps a hole 3.81 eV from the valence-band top, at a charge of 0. Methods can differ by half an eV or more on such a carrier, even on one structure.", "The remaining notes are on the crystal's structure and ground state.", "The crystal lies 8 meV per atom above another structure of this formula, a measured one (COD 1000467) in space group R-3c."]}, "run_times": {"this_property": ["Our DFT code, r²SCAN DFPT permittivity and Born charges with their ground state (24 atoms, 36 k-points, further k-points of its own for the field's response): 9 s on 16 vCPUs (AMD EPYC).", "Our DFT code, RPA@r²SCAN dielectric matrix at one q-point with its ground state (24 atoms, 4 k-points, 1,221 empty bands, 150 eV screening cutoff): 48 s on 16 vCPUs (AMD EPYC).", "Our DFT code, DD-RSH-CAM single point (24 atoms, 3×3×3 k-mesh): 32 s on 16 vCPUs (AMD EPYC).", "Our DFT code, DD-RSH-CAM's screened stand-in single point with band energies (24 atoms, 3×3×3 k-mesh, bands at 1 k-point): 69 s on 16 vCPUs (AMD EPYC).", "Our DFT code, r²SCAN single point (24 atoms, 36 k-points): 9 s on 4 vCPUs (AMD EPYC).", "Our DFT code, HSE06 single point with band energies (24 atoms, 3×3×3 k-mesh, bands at 1 k-point): 30 s on 16 vCPUs (AMD EPYC).", "Our DFT code, r²SCAN single point with band energies (24 atoms, 84 k-points, bands at 4 k-points): 16 s on 4 vCPUs (AMD EPYC).", "Our DFT code, r²SCAN DFPT Γ-point phonons, permittivity and Born charges with their ground state (24 atoms, 36 k-points, further k-points of its own for the field's response): 34 s on 16 vCPUs (AMD EPYC).", "pydefect, finite-size charge corrections, 16 runs: 2 to 6 s each on 4 vCPUs (AMD EPYC), summing to 58 s.", "Its runs, timed or not, include those on the perfect crystal, and the semilocal search for the defect's structures."]}}